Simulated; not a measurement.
{"formula": "Be2SeS", "space_group": "I-42d", "property": "Seebeck coefficient against doping and temperature", "of": {"carriers": "holes"}, "method": {"name": "Boltzmann equation at a constant relaxation time, on r²SCAN's bands with spin–orbit coupling", "program": "The DFT code and BoltzTraP2 26.3.1"}, "notes": ["BoltzTraP2 interpolated the bands from 253 k-points that symmetry leaves distinct, and misses further points near the edges by about 1 meV.", "Each mass is that of one parabolic band with as many holes and the same conductivity or Seebeck coefficient.", "The values without an axis are for grains of all orientations side by side.", "While one sign of carrier conducts, the coefficient depends on how the relaxation time changes with energy, and not on its length. The second set of values has scattering in proportion to the density of states, which in doped crystals missed measurements by more, nearly always falling short, and sometimes had the wrong sign.", "Doping only moves the Fermi level in the static crystal's bands, which is crude at 10²¹ per cm³. Phonon drag and polarons are left out, and whether the crystal can be so doped or so heated isn't calculated.", "The remaining notes are on the crystal's structure and ground state.", "The gap in r²SCAN is typically 20 to 30% too narrow, by our tests."], "caution": "Some of these results are doubtful; see the notes after them.", "structure": {"cell": {"a": 5.015, "c": 10.022}, "sites": [["Be", "8d", 0.268, 0.25, 0.125], ["Se", "4a", 0, 0, 0], ["S", "4b", 0, 0, 0.5]], "relaxed_in": "r²SCAN", "starting_structure": "a calculated one from the Alexandria database"}, "values": {"net_doping_per_cm3": [1e+18, 1e+19, 1e+20, 1e+21], "seebeck_coefficient_microvolt_per_K": {"300 K": [511, 319, 154, 56], "600 K": [635, 438, 250, 107], "900 K": [705, 508, 314, 149]}, "seebeck_coefficient_with_scattering_by_density_of_states_microvolt_per_K": {"300 K": [402, 218, 88, 28], "600 K": [537, 342, 167, 58], "900 K": [612, 415, 228, 88]}, "seebeck_coefficient_by_axis_microvolt_per_K": {"a": {"300 K": [514, 321, 153, 56], "600 K": [634, 437, 250, 108], "900 K": [705, 507, 314, 148]}, "c": {"300 K": [506, 315, 156, 56], "600 K": [635, 438, 251, 107], "900 K": [706, 508, 315, 149]}}, "conductivity_over_relaxation_time_1e18_per_ohm_m_s": {"300 K": [0.038, 0.38, 3.6, 33], "600 K": [0.035, 0.35, 3.5, 32], "900 K": [0.034, 0.34, 3.4, 32]}, "conductivity_over_relaxation_time_by_axis_1e18_per_ohm_m_s": {"a": {"300 K": [0.037, 0.37, 3.6, 32], "600 K": [0.035, 0.35, 3.4, 32], "900 K": [0.033, 0.33, 3.3, 31]}, "c": {"300 K": [0.04, 0.39, 3.7, 34], "600 K": [0.036, 0.36, 3.6, 34], "900 K": [0.035, 0.35, 3.5, 33]}}, "fermi_level_below_the_valence_band_top_eV": {"300 K": [-0.08, -0.01, 0.07, 0.25], "600 K": [-0.23, -0.11, 0.02, 0.23], "900 K": [-0.41, -0.23, -0.04, 0.21]}, "conductivity_mass_in_electron_masses": {"300 K": [0.74, 0.75, 0.78, 0.86], "600 K": [0.8, 0.8, 0.81, 0.87], "900 K": [0.83, 0.83, 0.84, 0.88]}, "seebeck_mass_in_electron_masses": {"300 K": [1.1, 1.2, 1.4, 1.9], "600 K": [1.5, 1.5, 1.6, 2.0], "900 K": [1.7, 1.7, 1.8, 2.0]}, "highest_power_factor_over_relaxation_time_1e10_W_per_m_K2_s": {"300 K": 10, "600 K": 37, "900 K": 71}, "doping_at_that_power_factor_per_cm3": {"300 K": 1e+21, "600 K": 1e+21, "900 K": 1e+21}, "seebeck_coefficient_at_that_power_factor_microvolt_per_K": {"300 K": 56, "600 K": 107, "900 K": 149}, "with_a_coefficient_of_at_least_100_microvolt_per_K": {"highest_power_factor_over_relaxation_time_1e10_W_per_m_K2_s": {"300 K": 9.9}, "doping_at_that_power_factor_per_cm3": {"300 K": 3e+20}, "seebeck_coefficient_at_that_power_factor_microvolt_per_K": {"300 K": 100}}, "gap_of_these_bands_eV": 3.19}, "ground_state": {"method": "r²SCAN", "program": "dft", "energy_above_hull_meV_per_atom": 10, "magnetic_order": "none"}, "notes_on_the_results": {"notes": ["The bands have a gap of 3.19 eV, against a gap of 3.27 eV without spin–orbit coupling.", "Within 0.3 eV of their top, the valence bands have maxima at Γ (one valley), at Γ (one valley, 0.04 eV lower) and at Γ (one valley, 0.30 eV lower).", "The highest power factor is sought among the dopings of 10¹⁷ to 10²¹ per cm³ that give the coefficient the carriers' own sign, and leave the Fermi level within 0.5 eV of the gap. At 300, 600 and 900 K it is still rising at one of those limits. At 300 K its coefficient is under 100 μV/K in size, so the carriers' own conduction of heat would leave a poor thermoelectric."], "on_the_method": {"known_error": "In our only tests with gaps over 1 eV in r²SCAN, on three oxides and TiCoSb, whose gaps reach 2.2 eV, it fell short of all 14 measured coefficients, typically by a third."}}, "run_times": {"this_property": ["r²SCAN+SOC single point with band energies, 3 runs (8 atoms, 75 k-points): from 10 s (bands at 38 k-points) to 18 s (bands at 119 k-points) on 16 vCPUs (AMD EPYC), summing to 43 s.", "BoltzTraP2, band interpolation and Boltzmann transport (8 atoms, 14 bands, 253 irreducible k-points): 11 s on 4 vCPUs (AMD EPYC).", "BoltzTraP2, band interpolation and search for valleys (8 atoms, 14 bands, 253 irreducible k-points): 4 s on 4 vCPUs (AMD EPYC).", "Together these used 12 vCPU-minutes."]}}